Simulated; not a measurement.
{"fragment": "Al(CH3CH(CH2)CH3)3", "formula": "AlC12H27", "covered_by": "(Cp)*, 4 in the cell, or 2.5 a nm²", "abbreviations": {"CH3CH(CH2)CH3": "isobutyl, C4H9", "Cp": "cyclopentadienyl, C5H5"}, "face": "RuAl(100)", "about": "Part of a network of reactions for the thermal atomic layer deposition of RuAl on itself. The slab was cut from the crystal at rev-vdW-DF2's lattice (a = 2.993 Å), and is 8.8 Å thick, with its lowest 57% of atoms held and Al outermost. In rev-vdW-DF2 it had the lowest surface energy of 8 endings of 5 low-index faces that aren't polar, each in its smallest cell, at chemical potentials midway between those of the film's equilibria with its two neighbouring solids. In rev-vdW-DF2's tests of this slab with Cl, CO and an adatom, a finer k-mesh than the energies' moved an energy of adsorption by up to 0.02 eV (0.9%), a wider cell (where the site was the same) by 0.02 eV (0.9%), and more held layers by 0.02 eV (1.2%), where the percentages are of those energies' mean size.", "method": "Plane-wave PAW DFT in our DFT code. rev-vdW-DF2 made the structures and vibrations, from starts that learned potentials proposed, and r²SCAN+rVV10, optB88-vdW and RPBE are single points on those structures. optB88-vdW is close kin to rev-vdW-DF2, so their agreement shows little. RPBE has no dispersion, so it binds large fragments too weakly, to the slab and to each other. A star marks what is adsorbed. Energies are electronic, with no zero-point energy unless they say so. PET-MAD ran with D3 dispersion. The slab is Al72Ru54, with its lowest 72 atoms held, in a cell of 1.61 nm² by 30 Å, with a dipole correction. Its k-mesh is 2×2 shifted for structures and 3×3 for energies, which are extrapolated from a Gaussian smearing of 0.2 eV. Each energy had a search for lower electronic states. rev-vdW-DF2's also tested for a magnet, and the other methods have spin only where it found one. In a bond or a structure the slab's atoms are marked (s) and the layer's (l), and z is from the slab's highest atom under the layer alone. Atoms count as bonded within 1.22 times the sum of their covalent radii plus 0.1 Å, and hollows of different stacking aren't told apart. Wavenumbers are with the slab held still, so by the reduced mass the stretch of a bond to one of its atoms is too low, by up to about half where that atom is much the lighter. The layer is held still too, so the stretch of a heavy atom's bond to one of its light atoms can be several times too low. The layer's copies are spectators, and whatever the equation names is added to them. Every structure has that same count, which stay whole on the slab but are arranged anew, and its energy is taken against the layer alone, as its own search arranged it, which needn't be the lowest way. What is added can squeeze the spectators into the rest of a small cell, which can cost more than on a wide face at this coverage. Only a metal atom that is added, bare or in a complex, may bond to spectators, and not if one of its ligands is their like. Any other bond to one counts as another species, and so as another step. Whether such a layer would form, or last at a process's temperature, isn't tested here.", "the_layer_alone_in_rev-vdW-DF2": {"copies_by_their_bonds": {"C to 1 Al": 3, "C to 1 Al (×2)": 1}}, "known_errors": ["Against 9 binding energies of H, O and small molecules on Ru, Rh and Ir, derived from measurements, the mean absolute error was 0.33 eV (29% of the mean size) in rev-vdW-DF2, 0.49 (43%) in r²SCAN+rVV10, 0.33 (29%) in optB88-vdW and 0.29 (25%) in RPBE. In rev-vdW-DF2, all of them were too strong. RPBE's error is mostly that of NH₃ and two alkanes, which it binds too weakly or not at all. In rev-vdW-DF2, 7 differences between them of over 0.2 eV (0.61 on average) were 25% off, and 100% had the right sign. So rev-vdW-DF2 missed our pass mark (0.2 eV and 25%, with differences under 50% off and 85% right in sign). Trends between faces are barely tested. No measured case had a halogen, a precursor or a large ligand, or was on Mo or a compound.", "In all 26 whole reactions that were checked against tabulated enthalpies (of metal halides, carbonyls and RuO₄), all four methods put the way from the gaseous precursor to the film too far uphill, by a mean 1.6 to 1.9 eV a molecule (47% to 57% of the mean size). Their spread doesn't show this error, and how it's shared among the steps is unknown.", "That check is of clean faces. Among spectators only two values were checked, water's binding among O on Ru and CO's barrier to burning among O on Rh (with 0.44 of a layer, against the measured 0.5), and the mean absolute error was 0.18 eV (20% of the mean size) in rev-vdW-DF2, 0.33 (37%) in r²SCAN+rVV10, 0.18 (21%) in optB88-vdW and 0.27 (30%) in RPBE. These are too few for a pass.", "A lower arrangement may exist. A fragment that is no step's reactant has seldom had such a start.", "Of 161 random states and tops on covered faces, a search twice as long from another seed found one lower by over 0.1 eV for 29 (18%), by 1.12 eV at most, and only a higher one for 25. It found one for 1 of the 2 that had none.", "In 14 random cases with no spin in the narrower cells, VASP's r²SCAN+rVV10 gave the saddles' heights over their two ends within 0.008 eV of this program's on average (1.0% of their mean size), and 0.04 eV at worst."], "search": "The learned potential PET-MAD relaxed 56 starts, and then 32 changes to the lowest. The starts brought the free molecule down onto the layer or into a hole in it, or took its poses from the clean face, so a lower form may lie behind a barrier. One more had DFT's state on the clean face, held while the spectators settled. Another learned potential relaxed the lowest again. DFT relaxed 5 of the proposed structures.", "reaction": "Al(CH3CH(CH2)CH3)3(g) → Al(CH3CH(CH2)CH3)3*", "its_energy_eV": {"covered": {"rev-vdW-DF2": -0.93, "r²SCAN+rVV10": -1.01, "optB88-vdW": -1.23, "RPBE": 0.64, "range": "1.87 eV, 196% of their mean size (0.30 eV without RPBE)", "signs": "differ, but only by RPBE's"}, "clean": {"rev-vdW-DF2": -1.69, "r²SCAN+rVV10": -1.83, "optB88-vdW": -1.78, "RPBE": 0.21}}, "rise_from_the_clean_face_eV": {"rev-vdW-DF2": 0.76, "r²SCAN+rVV10": 0.81, "optB88-vdW": 0.55, "RPBE": 0.43, "range": "0.38 eV, 60% of their mean size (0.26 eV without RPBE)", "signs": "agree"}, "in_rev-vdW-DF2": {"bonded": "it lies clear of the slab; Al to a spectator's C", "bonded_on_the_clean_face": "Al to 4 Al and 1 Ru; C to 1 Al (×2); H to 1 Al", "bonds_to_the_slab_Å": "none, and the nearest contact is 3.27 Å", "own_bonds_Å": {"Al1–C2": 2.02, "C2–C5": 1.54, "C5–C7": 1.53, "C5–C11": 1.53, "Al1–C15": 2.02, "C15–C18": 1.54, "C18–C20": 1.53, "C18–C24": 1.53, "Al1–C28": 2.0, "C28–C31": 1.54, "C31–C33": 1.53, "C31–C37": 1.53}, "bader_charge_e": -0.02, "bader_charges_e": {"Al1": 2.22, "C2": -0.64, "C5": 0.09, "C7": 0.02, "C11": 0.01, "C15": -0.64, "C18": 0.09, "C20": 0.02, "C24": 0.02, "C28": -0.66, "C31": 0.09, "C33": 0.02, "C37": 0.02}, "work_function_eV": {"the_layer_alone": 3.81, "with_it": 4.06}, "wavenumbers_cm-1": "36 42 45 51 57 61 77 81 83 92 98 104 126 138 143 190 211 214 230 242 250 255 268 285 323 347 351 365 366 382 407 445 492 521 593 613 642 652 676 790 792 806 896 899 901 933 938 939 941 946 951 998 1001 1008 1010 1020 1050 1147 1160 1161 1163 1166 1171 1191 1192 1194 1297 1300 1306 1316 1324 1325 1340 1343 1346 1361 1363 1363 1393 1393 1396 1425 1431 1432 1435 1439 1440 1446 1449 1450 1451 1453 1455 2851 2852 2864 2883 2884 2888 2891 2912 2915 2922 2924 2927 2929 2932 2934 2949 2975 2982 2983 2989 2990 2991 2993 2995 2995 2996 2998", "to_the_nearest_spectators_Å": ["Al1–C(l) 2.52", "H16–H(l) 2.22", "H38–H(l) 2.37", "H4–H(l) 2.39"], "structure_Å": "Al1 0.00 0.00 4.92; C2 -1.53 -1.21 4.41; H3 -2.49 -0.82 4.80; H4 -1.64 -1.18 3.30; C5 -1.39 -2.68 4.84; H6 -0.41 -3.05 4.50; C7 -1.43 -2.81 6.36; H8 -0.63 -2.22 6.84; H9 -2.39 -2.46 6.76; H10 -1.30 -3.86 6.68; C11 -2.46 -3.56 4.20; H12 -3.47 -3.24 4.51; H13 -2.42 -3.50 3.10; H14 -2.35 -4.62 4.48; C15 1.77 -0.98 5.00; H16 2.20 -0.96 3.98; H17 1.52 -2.05 5.16; C18 2.87 -0.58 6.00; H19 3.73 -1.27 5.86; C20 3.39 0.84 5.74; H21 2.59 1.59 5.85; H22 4.20 1.10 6.44; H23 3.80 0.93 4.72; C24 2.39 -0.74 7.44; H25 3.19 -0.51 8.16; H26 1.54 -0.07 7.67; H27 2.06 -1.78 7.63; C28 -0.24 1.72 5.92; H29 0.46 1.68 6.78; H30 0.16 2.52 5.28; C31 -1.62 2.14 6.46; H32 -1.50 3.10 7.00; C33 -2.16 1.12 7.47; H34 -2.34 0.14 6.99; H35 -3.11 1.45 7.91; H36 -1.45 0.96 8.29; C37 -2.64 2.39 5.35; H38 -2.26 3.14 4.64; H39 -2.85 1.46 4.78; H40 -3.60 2.75 5.75; C(l) 0.38 0.59 2.50; H(l) 1.85 -2.56 2.49; H(l) -3.61 3.77 2.79; H(l) -3.91 -1.19 2.54"}, "notes": ["Al(CH3CH(CH2)CH3)3* is bound differently on the clean face (Al to 4 Al and 1 Ru; C to 1 Al (×2); H to 1 Al), so the two faces' values are of unlike states."], "run_times": ["a search for a fragment's layers with the learned potential PET-MAD (226 atoms): 6,252 s on 16 vCPUs (AMD EPYC).", "anneals by molecular dynamics, and relaxations with a learned potential, and not DFT (166 atoms): 104 s on one shared H100.", "relaxations with a learned potential, and not DFT, 2 runs (166 to 206 atoms): 3 to 5 s each on one shared H100.", "rev-vdW-DF2 relaxation of a slab in our DFT code, 9 runs (166 to 206 atoms): 517 to 1,936 s each on 16 vCPUs (AMD EPYC, Intel Xeon).", "rev-vdW-DF2 single point on a slab in our DFT code, with a search for lower electronic states, 3 runs (166 atoms): 104 to 471 s each on 16 vCPUs (AMD EPYC, Intel Xeon).", "a search for a fragment's poses with the learned potential PET-MAD (166 atoms): 1,411 s on 16 vCPUs (AMD EPYC).", "a search for a fragment's poses among spectators with the learned potential PET-MAD (206 atoms): 1,602 s on 16 vCPUs (AMD EPYC).", "a search for spectators' places around a held fragment with the learned potential PET-MAD (206 atoms): 552 s on 16 vCPUs (Intel Xeon).", "r²SCAN+rVV10 single point on a slab in our DFT code, with a search for lower electronic states (166 atoms): 286 s on 16 vCPUs (AMD EPYC).", "optB88-vdW single point on a slab in our DFT code, with a search for lower electronic states (166 atoms): 90 s on 16 vCPUs (AMD EPYC).", "RPBE single point on a slab in our DFT code, with a search for lower electronic states (166 atoms): 85 s on 16 vCPUs (AMD EPYC).", "rev-vdW-DF2 single point on a slab in our DFT code, with a search for lower electronic states (206 atoms): 505 s on 32 vCPUs (Intel Xeon).", "rev-vdW-DF2 force constants of an adsorbate by finite differences in our DFT code, 7 runs (206 atoms): 1,145 to 4,332 s each on 16 vCPUs (AMD EPYC, Intel Xeon).", "r²SCAN+rVV10 single point on a slab in our DFT code, with a search for lower electronic states (206 atoms): 168 s on 32 vCPUs (AMD EPYC).", "optB88-vdW single point on a slab in our DFT code, with a search for lower electronic states (206 atoms): 112 s on 32 vCPUs (Intel Xeon).", "RPBE single point on a slab in our DFT code, with a search for lower electronic states (206 atoms): 49 s on 32 vCPUs (AMD EPYC)."]}